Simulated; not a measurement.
{"series": "Loss of OiPr from M(OiPr)4 as a radical, in the gas", "what_changes": "the central atom, M", "about": "These values are gathered from the members' own records, and the series may have further members that aren't given here. A pair of members is compared in the methods that have both. The methods disagree on it if two put it in opposite orders, each by more than any stated margin, and it's otherwise too close to tell if one is within that margin. Signs are counted likewise. A percentage is null where the mean size is within the margin. Agreement between methods doesn't show that they're right.", "quantities": [{"quantity": "the reaction's enthalpy at 298 K, in kJ/mol", "methods_and_checks": [{"for": ["Ti(OiPr)4", "Zr(OiPr)4", "Hf(OiPr)4", "V(OiPr)4", "Mo(OiPr)4"], "about": "Single points, in Gaussian bases, on PBE0-D3(BJ) structures, with shared vibrational and spin–orbit terms. CCSD(T) is in a triple-zeta basis, with MP2's correction to quadruple zeta. A member may never have been made. The check that follows covers only the members that are marked as within it. On 30 measured transition metals' bond enthalpies (nearly all to F, Cl or methyl, and none of them to Zr or Hf), ωB97M-V is off by a mean of 18 kJ/mol (4.8%), and passes the marks that were set beforehand."}, {"for": ["Si(OiPr)4", "Ge(OiPr)4", "Sn(OiPr)4", "Pb(OiPr)4"], "about": "Single points, in Gaussian bases, on PBE0-D3(BJ) structures, with shared vibrational and spin–orbit terms. CCSD(T) is in a triple-zeta basis, with MP2's correction to quadruple zeta. A member may never have been made. The check that follows covers only the members that are marked as within it. On 36 measured main-group bond enthalpies (nearly all to H, halogens or alkyls, and none of them to Ga or In), ωB97M-V is off by a mean of 10 kJ/mol (3.1%), and passes the marks that were set beforehand."}], "members": [{"member": "Ti(OiPr)4", "ωB97M-V": 392.1, "PBE0-D3(BJ)": 390.6, "r²SCAN-D4": 409.2, "ωB97M(2)": 410.6}, {"member": "Zr(OiPr)4", "ωB97M-V": 479.3, "PBE0-D3(BJ)": 462.1, "r²SCAN-D4": 455.3, "ωB97M(2)": 481.0}, {"member": "Hf(OiPr)4", "ωB97M-V": 497.6, "PBE0-D3(BJ)": 477.4, "r²SCAN-D4": 471.3, "ωB97M(2)": 498.7}, {"member": "V(OiPr)4", "ωB97M-V": 340.4, "PBE0-D3(BJ)": 339.1, "r²SCAN-D4": 370.3, "ωB97M(2)": 374.5}, {"member": "Mo(OiPr)4", "note": "The methods disagree on the spin of Mo(OiPr)4: the singlet is lower in ωB97M(2). Every value is for the triplet.", "ωB97M-V": 322.5, "PBE0-D3(BJ)": 310.7, "r²SCAN-D4": 324.7, "ωB97M(2)": 337.4}, {"member": "Si(OiPr)4", "ωB97M-V": 537.7, "PBE0-D3(BJ)": 502.9, "r²SCAN-D4": 496.7, "ωB97M(2)": 535.4, "CCSD(T)": 540.3}, {"member": "Ge(OiPr)4", "ωB97M-V": 391.3, "PBE0-D3(BJ)": 371.8, "r²SCAN-D4": 362.0, "ωB97M(2)": 402.1}, {"member": "Sn(OiPr)4", "ωB97M-V": 325.0, "PBE0-D3(BJ)": 302.6, "r²SCAN-D4": 292.3, "ωB97M(2)": 332.3}, {"member": "Pb(OiPr)4", "ωB97M-V": 205.3, "PBE0-D3(BJ)": 176.8, "r²SCAN-D4": 164.2, "ωB97M(2)": 215.6}], "agreement": {"margin": 4.0, "all methods": {"on_each_member's_sign": {"agree": 9, "disagree": 0}, "on_each_pair's_order": {"agree": 33, "disagree": 1, "too_close_to_tell": 2}}, "PBE0-D3(BJ) against ωB97M-V": {"on_each_member's_sign": {"agree": 9, "disagree": 0}, "on_each_pair's_order": {"agree": 34, "disagree": 0, "too_close_to_tell": 2}, "mean_difference": -17.5, "mean_absolute_difference_as_percent_of_the_mean_size": 4.5, "mean_absolute_difference_in_changes_between_members_as_percent_of_their_mean_size": 10.8}, "r²SCAN-D4 against ωB97M-V": {"on_each_member's_sign": {"agree": 9, "disagree": 0}, "on_each_pair's_order": {"agree": 33, "disagree": 1, "too_close_to_tell": 2}, "mean_difference": -16.1, "mean_absolute_difference_as_percent_of_the_mean_size": 7.0, "mean_absolute_difference_in_changes_between_members_as_percent_of_their_mean_size": 24.1}, "ωB97M(2) against ωB97M-V": {"on_each_member's_sign": {"agree": 9, "disagree": 0}, "on_each_pair's_order": {"agree": 34, "disagree": 0, "too_close_to_tell": 2}, "mean_difference": 10.7, "mean_absolute_difference_as_percent_of_the_mean_size": 2.9, "mean_absolute_difference_in_changes_between_members_as_percent_of_their_mean_size": 10.3}}}, {"quantity": "the length of the bond that breaks, in Å", "methods_and_checks": ["Relaxed in PBE0-D3(BJ), in the DFT code. On 33 measured gas-phase bond lengths, PBE0-D3(BJ) is off by a mean of 0.009 Å (0.5%), and passes the marks that were set beforehand."], "members": [{"member": "Ti(OiPr)4", "PBE0-D3(BJ)": 1.8}, {"member": "Zr(OiPr)4", "PBE0-D3(BJ)": 1.928}, {"member": "Hf(OiPr)4", "PBE0-D3(BJ)": 1.92}, {"member": "V(OiPr)4", "PBE0-D3(BJ)": 1.785}, {"member": "Mo(OiPr)4", "PBE0-D3(BJ)": 1.925}, {"member": "Si(OiPr)4", "PBE0-D3(BJ)": 1.626}, {"member": "Ge(OiPr)4", "PBE0-D3(BJ)": 1.751}, {"member": "Sn(OiPr)4", "PBE0-D3(BJ)": 1.952}, {"member": "Pb(OiPr)4", "PBE0-D3(BJ)": 2.069}]}]}